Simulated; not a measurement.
{"series": "Ni(CH2CHCH2)* + H* → Ni* + CH3CHCH2*, on the clean faces of conductors", "what_changes": "the face", "about": "These values are gathered from the members' own records, and the series may have further members that aren't given here. A pair of members is compared in the methods that have both. The methods disagree on it if two put it in opposite orders, each by more than any stated margin, and it's otherwise too close to tell if one is within that margin. Signs are counted likewise. A percentage is null where the mean size is within the margin. Agreement between methods doesn't show that they're right.", "quantities": [{"quantity": "the reaction's energy, in eV", "methods_and_checks": ["Plane-wave PAW DFT. rev-vdW-DF2 made the structures and vibrations, from starts that learned potentials proposed, and r²SCAN+rVV10, optB88-vdW and RPBE are single points on those structures. optB88-vdW is close kin to rev-vdW-DF2, so their agreement shows little, and RPBE has no dispersion, so it binds large fragments too weakly. A star marks what is adsorbed. Each fragment is alone in its cell on a clean face, where a film that grows is crowded and rough. Energies are electronic, with no zero-point energy unless they say so. Against 9 binding energies of H, O and small molecules on Ru, Rh and Ir, derived from measurements, the mean absolute error was 0.33 eV (29% of the mean size) in rev-vdW-DF2, 0.49 (43%) in r²SCAN+rVV10, 0.33 (29%) in optB88-vdW and 0.29 (25%) in RPBE. In rev-vdW-DF2, all of them were too strong. RPBE's error is mostly that of NH₃ and two alkanes, which it binds too weakly or not at all. In rev-vdW-DF2, 7 differences between them of over 0.2 eV (0.61 on average) were 25% off, and 100% had the right sign. So rev-vdW-DF2 missed our pass mark (0.2 eV and 25%, with differences under 50% off and 85% right in sign). Trends between faces are barely tested. No measured case had a halogen, a precursor or a large ligand, or was on Mo or a compound. In all 26 whole reactions that were checked against tabulated enthalpies (of metal halides, carbonyls and RuO₄), all four methods put the way from the gaseous precursor to the film too far uphill, by a mean 1.6 to 1.9 eV a molecule (47% to 57% of the mean size). Their spread doesn't show this error, and how it's shared among the steps is unknown."], "members": [{"member": "Ni(111)", "rev-vdW-DF2": 0.36, "r²SCAN+rVV10": 0.25, "optB88-vdW": 0.38, "RPBE": 0.65}, {"member": "NiAl(100)", "rev-vdW-DF2": 0.28, "r²SCAN+rVV10": 0.62, "optB88-vdW": 0.16, "RPBE": 0.04}, {"member": "NiAl(110)", "rev-vdW-DF2": 0.68, "r²SCAN+rVV10": 0.91, "optB88-vdW": 0.65, "RPBE": 0.71}, {"member": "NiSi(010)", "rev-vdW-DF2": -0.24, "r²SCAN+rVV10": -0.18, "optB88-vdW": -0.28, "RPBE": -0.34}, {"member": "NiSi(111)", "rev-vdW-DF2": -0.03, "r²SCAN+rVV10": 0.03, "optB88-vdW": 0.0, "RPBE": -0.08}, {"member": "NiSi₂(111)", "rev-vdW-DF2": 0.13, "r²SCAN+rVV10": 0.24, "optB88-vdW": 0.11, "RPBE": 0.06}, {"member": "Ni₂Al₃(10-11)", "rev-vdW-DF2": 0.15, "r²SCAN+rVV10": 0.43, "optB88-vdW": 0.09, "RPBE": 0.11}, {"member": "δ-Ni₂Si(100)", "rev-vdW-DF2": -0.2, "r²SCAN+rVV10": 0.0, "optB88-vdW": -0.39, "RPBE": -0.45}], "agreement": {"margin": 0.05, "all methods but RPBE": {"on_each_member's_sign": {"agree": 6, "disagree": 0, "too_close_to_tell": 2}, "on_each_pair's_order": {"agree": 21, "disagree": 3, "too_close_to_tell": 4}}, "all methods": {"on_each_member's_sign": {"agree": 5, "disagree": 0, "too_close_to_tell": 3}, "on_each_pair's_order": {"agree": 20, "disagree": 4, "too_close_to_tell": 4}}, "r²SCAN+rVV10 against rev-vdW-DF2": {"on_each_member's_sign": {"agree": 6, "disagree": 0, "too_close_to_tell": 2}, "on_each_pair's_order": {"agree": 22, "disagree": 2, "too_close_to_tell": 4}, "mean_difference": 0.146, "mean_absolute_difference_as_percent_of_the_mean_size": 67.1, "mean_absolute_difference_in_changes_between_members_as_percent_of_their_mean_size": 47.6}, "optB88-vdW against rev-vdW-DF2": {"on_each_member's_sign": {"agree": 7, "disagree": 0, "too_close_to_tell": 1}, "on_each_pair's_order": {"agree": 25, "disagree": 0, "too_close_to_tell": 3}, "mean_difference": -0.0513, "mean_absolute_difference_as_percent_of_the_mean_size": 24.6, "mean_absolute_difference_in_changes_between_members_as_percent_of_their_mean_size": 23.3}, "RPBE against rev-vdW-DF2": {"on_each_member's_sign": {"agree": 6, "disagree": 0, "too_close_to_tell": 2}, "on_each_pair's_order": {"agree": 24, "disagree": 1, "too_close_to_tell": 3}, "mean_difference": -0.0538, "mean_absolute_difference_as_percent_of_the_mean_size": 51.7, "mean_absolute_difference_in_changes_between_members_as_percent_of_their_mean_size": 52.3}}}, {"quantity": "the barrier, as the rise from the reactants to the highest of them, the top and the products, in eV", "methods_and_checks": ["Plane-wave PAW DFT. rev-vdW-DF2 made the structures and vibrations, from starts that learned potentials proposed, and r²SCAN+rVV10, optB88-vdW and RPBE are single points on those structures. optB88-vdW is close kin to rev-vdW-DF2, so their agreement shows little, and RPBE has no dispersion, so it binds large fragments too weakly. A star marks what is adsorbed. Each fragment is alone in its cell on a clean face, where a film that grows is crowded and rough. Energies are electronic, with no zero-point energy unless they say so. Against 15 barriers of small molecules on Ru, Rh, Ir and NiAl, derived from measurements (three are those of functionals that match molecular beams, one of them RPBE), the mean absolute error was 0.41 eV (46% of the mean size) in rev-vdW-DF2, 0.50 (55%) in r²SCAN+rVV10, 0.35 (39%) in optB88-vdW and 0.16 (18%) in RPBE. On average rev-vdW-DF2 put the 7 from the gas 0.56 eV (77%) too low, the 5 splittings on the surface 0.29 eV (31%) too low and the 3 recombinations 0.28 eV (22%) too high. In rev-vdW-DF2, 29 differences between them of over 0.2 eV (0.87 on average) were 58% off, and 86% had the right sign. So rev-vdW-DF2 missed our pass mark (0.2 eV and 25%, with differences under 50% off and 85% right in sign). RPBE met it. Trends between faces are barely tested. No measured case had a halogen, a precursor or a large ligand, or was on Mo or a silicide. In all 26 whole reactions that were checked against tabulated enthalpies (of metal halides, carbonyls and RuO₄), all four methods put the way from the gaseous precursor to the film too far uphill, by a mean 1.6 to 1.9 eV a molecule (47% to 57% of the mean size). Their spread doesn't show this error, and how it's shared among the steps is unknown."], "members": [{"member": "Ni(111)", "rev-vdW-DF2": 0.79, "r²SCAN+rVV10": 0.74, "optB88-vdW": 0.89, "RPBE": 1.15}, {"member": "NiAl(100)", "note": "The minimum just before the top, with the reactants side by side, lies 0.14 eV below them apart, so the barrier from there is that much higher.", "rev-vdW-DF2": 1.36, "r²SCAN+rVV10": 1.57, "optB88-vdW": 1.33, "RPBE": 1.35}, {"member": "NiAl(110)", "r²SCAN+rVV10": 1.24, "RPBE": 1.28}, {"member": "NiSi(010)", "rev-vdW-DF2": 0.96, "r²SCAN+rVV10": 1.1, "optB88-vdW": 1.03, "RPBE": 0.99}, {"member": "NiSi(111)", "rev-vdW-DF2": 1.32, "r²SCAN+rVV10": 1.5, "optB88-vdW": 1.33, "RPBE": 1.19}, {"member": "NiSi₂(111)", "r²SCAN+rVV10": 2.29, "optB88-vdW": 2.14, "RPBE": 2.07}, {"member": "Ni₂Al₃(10-11)", "note": "The top moves an atom of the slab by 0.76 Å, so it doesn't simply lie on the face as that was cut. The minimum just after the top lies 0.43 eV below the products apart, so the way back from there is that much higher.", "rev-vdW-DF2": 1.3, "r²SCAN+rVV10": 1.61, "optB88-vdW": 1.27, "RPBE": 1.41}, {"member": "δ-Ni₂Si(100)", "rev-vdW-DF2": 0.44, "r²SCAN+rVV10": 0.43, "optB88-vdW": 0.49, "RPBE": 0.47}]}]}